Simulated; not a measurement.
{"formula": "Ca2LaFe3O8", "space_group": "Pmc2_1", "property": "orbital make-up of the electronic states", "method": {"name": "r²SCAN+U (U = 2.5 eV on Fe), with Löwdin's projections of the states", "program": "our DFT code", "known_error": "In our tests on eleven compounds of Cr to Ni, VASP's U, which acts on other orbitals than our DFT code's, gave the d states 1 to 9 points more of the valence edge, in one made the lowest empty state another band's, and moved the d states' centre up by up to 0.4 eV and the anion's p down by up to 0.6 in the five where those were compared, while another choice of orbitals often changes a share by 10 to 60% of itself."}, "notes": ["Our DFT code projects the states on free atoms' orbitals, made orthogonal by Löwdin's method, and our own script averages over energy, so counts and shares are approximate.", "A shell's centre is the mean energy of the middle 80% of its filled states, over all its element's atoms, and its marks are the means around their 10% and 90% points. Its count includes its share of the bonds, so a formally empty shell has one too.", "What a shell has below the lowest energy that is counted, as in the 2s bands of N, O and F, is left out, so its count can be short.", "Energies are from the valence-band top, and states are counted down to −12 eV. A shell may have gaps between its marks, so its centre is a mean and needn't be a level. Weight in a distant band can pull a mark far out, and the centre too.", "The U lowers the filled states of the shell that it acts on and raises the empty ones, so these figures depend on its size.", "The shares of the highest filled and the lowest empty state are means over any states that are degenerate with them. Those within 0.3 eV can differ, since a flatter band nearby can outweigh that state.", "The rest of the states lies in shells that aren't named, such as most elements' outer s, or in no orbital, as between the atoms. Most metals' empty p shells aren't projected on, so their neighbours' counts and shares take in part of that weight.", "The empty d shell of Ca is projected on for the shares, and not for the counts.", "The d shells of Ca and La are wide enough to take in part of the neighbours' states, so their weight in the filled states can be too high.", "The f shell of La is empty in the free atom, so its count is mixed in from other states, and its weight in the filled states depends much on the projection.", "The remaining notes are on the crystal's structure and ground state.", "In our tests on oxides, the gap in r²SCAN with a U missed measured ones by 0.5 eV on average, and was about as often too wide as too narrow.", "r²SCAN+U can choose the wrong magnetic order, or give one to a crystal that really has none."], "structure": {"cell": {"a": 11.225, "b": 5.586, "c": 5.513}, "sites": [["Ca", "4c", 0.3158, 0.2269, 0], ["La", "2a", 0, 0.241, 0.0608], ["Fe", "2b", 0.5, 0.3145, 0.4804], ["Fe", "4c", 0.1768, 0.2601, 0.5332], ["O", "2a", 0, 0.3253, 0.5241], ["O", "2b", 0.5, 0.3788, 0.1379], ["O", "4c", 0.1485, 0.0244, 0.81], ["O", "4c", 0.2019, 0.4689, 0.2536], ["O", "4c", 0.358, 0.1708, 0.5684]], "relaxed_in": "r²SCAN+U (U = 2.5 eV on Fe)", "starting_structure": "a calculated one from the Open Quantum Materials Database"}, "values": {"filled_shells": {"La 5d": {"electrons_per_atom": 1.2, "centre_eV": -3.04, "lower_mark_eV": -5.3, "upper_mark_eV": -1.5}, "La 4f": {"electrons_per_atom": 0.2, "centre_eV": -2.18, "lower_mark_eV": -4.4, "upper_mark_eV": -1.1}, "Fe 3d": {"electrons_per_atom": 5.7, "centre_eV": -5.6, "lower_mark_eV": -6.8, "upper_mark_eV": -1.7}, "O 2p": {"electrons_per_atom": 5.2, "centre_eV": -2.71, "lower_mark_eV": -5.3, "upper_mark_eV": -1.1}}, "shares_within_0.3_eV_of_the_valence_band_top_percent": {"O 2p": 76, "Fe 3d": 19, "La 5d": 1, "the rest": 3}, "shares_within_0.3_eV_of_the_conduction_band_bottom_percent": {"Fe 3d": 85, "O 2p": 9, "Ca 3d": 2, "La 5d": 1, "La 4f": 1, "the rest": 2}, "shares_of_the_highest_filled_state_percent": {"O 2p": 78, "Fe 3d": 18, "the rest": 3}, "shares_of_the_lowest_empty_state_percent": {"Fe 3d": 87, "O 2p": 8, "Ca 3d": 3, "the rest": 2}}, "ground_state": {"method": "r²SCAN+U", "program": "our DFT code", "energy_above_hull_meV_per_atom": 0, "magnetic_order": "antiferromagnetic"}, "run_times": {"this_property": ["Our DFT code, r²SCAN+U single point with density of states, 2 runs (56 atoms, 75 k-points, 300-point k-mesh for the density of states, spin-polarised): 8.7 to 9.9 min each on 16 vCPUs (AMD EPYC).", "Of these, the runs added for the analysis of the shells (methods run: r²SCAN+U) used 2.3 vCPU-hours.", "Of these, the runs added for the analysis of the band edges (methods run: r²SCAN+U) used 2.6 vCPU-hours.", "A calculation may also rest on runs that weren't added for it."]}}